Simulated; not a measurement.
{"property": "migration barrier, by several methods", "host": "HfSiO4", "host_structure": "zircon-type", "defect": "interstitial Al", "charge": 1, "unpaired_electrons": 0, "definition": "The highest point of the lowest path that was found on which the guest can travel without end in at least one direction, counted from the defect's lowest form (a form is a relaxed local minimum), at a fixed charge and spin. As for diffusion in equilibrium, the path needn't pass through that form, though a guest that starts there has to get out of it first. The guest may take a host atom's site while that atom stays beside it (within 3.3 Å for the lowest form, unless the path has a lower one, and about 4.7 Å on the way, or 0.3 Å more in the larger cell). It leaves out the energy to form the defect, and any trapping at others. That path is r²SCAN's, for travel in all three dimensions. A rough first look in r²SCAN tried the charges +3 and +1. This one was taken as the lowest of those over part of the gap. It needn't be the stable one at a given Fermi level.", "in_every_method": "The structures are r²SCAN's, in fixed supercells on the host's r²SCAN lattice, and the other methods' values are at those. A method shares the doubts of those that it builds on. There is no zero-point, thermal or spin–orbit term, and the two functionals have no added dispersion term. The values are for supercells with no spin polarisation, and a state with opposite moments on two parts of the defect can be lower. A charged cell has a uniform background, and no correction, which would nearly cancel in a barrier.", "check_against_measurements": "The only measured barriers of interstitials in oxides were of H, Li and He in TiO₂, SnO₂ and In₂O₃. The methods agreed far better with each other than with those. The search can miss a lower form or path, which no later method would mend, and a measured barrier can include trapping or be along a harder direction.", "methods": [{"method": "r²SCAN", "program": "dft", "how": "Plane-wave PAW DFT, on the host's r²SCAN lattice, with the supercell fixed and all atoms free. Forms were relaxed from many starts and joined by climbing-image elastic bands, in r²SCAN at 420 eV, in 96 sites with one mean-value k-point. The search then went on from its low forms and hops in 324 sites with the Γ point. In all it took 147 relaxations and 119 bands in r²SCAN. r²SCAN's barrier is from single points on the deciding structures, at 520 eV with one mean-value k-point. Those runs were made earlier, and aren't among the times below.", "known_error": "It missed 5 measured barriers in oxides by 0.42 eV on average (at worst 1.16 too low).", "barrier_eV": 1.76}, {"method": "HSE06", "program": "dft", "how": "r²SCAN's value, plus the change from r²SCAN to HSE06 in self-consistent single points, in 96 sites at 520 eV with one mean-value k-point.", "known_error": "It missed 5 measured barriers in oxides by 0.44 eV on average (at worst 1.17 too low).", "barrier_eV": 1.82}, {"method": "RPA+ on r²SCAN's orbitals", "program": "dft", "how": "r²SCAN's value, plus the change from r²SCAN to exact exchange with random-phase correlation and a local short-range correction, evaluated once on r²SCAN's orbitals. That is for the whole cell of 96 sites at 500 eV, without the cores' correlation, at the one k-point (½, ½, 0).", "known_error": "It missed 5 measured barriers in oxides by 0.47 eV on average (at worst 1.16 too low). Another k-point moved its change by up to 0.24 eV in a test with a small gap, and by 0.03 or less in four others.", "barrier_eV": 1.93, "each_run_with_its_scf": ["32.5 minutes on 32 vCPUs, with 26 GiB", "29.8 minutes on 32 vCPUs, with 26 GiB"]}, {"method": "RPA+ on HSE06's orbitals", "program": "dft", "how": "HSE06's value, plus the change from HSE06 to exact exchange with random-phase correlation and a local short-range correction, evaluated once on HSE06's orbitals. That is for the whole cell of 96 sites at 500 eV, without the cores' correlation, at the one k-point (½, ½, 0).", "known_error": "It missed 5 measured barriers in oxides by 0.47 eV on average (at worst 1.16 too low). Other k-points moved its change by up to 0.05 eV in five hops in Si and Ge.", "barrier_eV": 1.94, "each_run_with_its_scf": ["36.4 minutes on 32 vCPUs, with 40 GiB", "42.8 minutes on 32 vCPUs, with 40 GiB"]}, {"method": "CCSD(T) embedded in RPA+", "program": "dft", "how": "The value in RPA+ on HSE06's orbitals, plus the change when coupled cluster with singles, doubles and perturbative triples replaces it for 58 electrons on and around 1 Al, 3 Si and 7 O, in the same cell and at the same k-point. It keeps about 8 to 11 virtual natural orbitals for each occupied one, with an MP2 correction for more. The rest of the crystal stays in RPA+.", "known_error": "It missed 5 measured barriers in oxides by 0.46 eV on average (at worst 1.13 too low). A larger region or more virtual orbitals moved it by up to 0.03 eV in five simple closed-shell hops.", "barrier_eV": 1.95, "each_run_with_its_scf_and_rpa": ["85.3 minutes on 32 vCPUs, with 40 GiB", "89.8 minutes on 32 vCPUs, with 40 GiB"]}], "warnings_in_those_runs": {"correlation_precision": "With these settings, the correlated method runs partly below double precision."}, "structures": {"about": "r²SCAN's places in the smaller cell, in Å, of the atoms near the change, at the minimum and then at the saddle, where like atoms are paired by nearness. The saddle needn't lie beside the minimum, so the arrows needn't show a single hop, and an atom's periodic image may be nearer to the guest than the place that is shown. A star marks CCSD(T)'s region.", "unit_cell_ang": [[6.582, 0.0, 0.0], [0.0, 6.582, 0.0], [0.0, 0.0, 5.971]], "supercell_ang": [[-6.582, 6.582, 5.971], [6.582, -6.582, 5.971], [6.582, 6.582, -5.971]], "atoms": ["Al* 0.00 0.00 0.00 → 0.26 0.35 -0.71", "Si* -2.39 -1.42 0.48 → -1.41 -1.14 0.03", "O* -2.57 -1.35 -1.13 → -2.56 -1.37 -1.10", "O* -1.38 -2.50 1.19 → -1.38 -2.44 1.07", "O* -1.38 -0.08 1.06 → -1.52 -0.08 1.30", "O* -0.01 -1.21 -1.17 → 0.00 -1.46 -1.05", "O* 1.70 -0.07 0.53 → 1.69 -0.01 0.45", "O* -0.14 1.74 -0.43 → 0.00 2.15 -0.36", "O* 1.99 0.76 -1.84 → 1.69 0.70 -1.86", "Si* -4.43 -1.31 1.46 → -4.66 -1.32 1.54", "Si* -1.43 2.01 -1.48 → -1.41 1.83 -1.44", "O -3.41 -1.25 2.83 → -3.47 -1.34 2.64", "O -1.45 0.78 -2.52 → -1.52 0.77 -2.72", "Hf 2.06 2.11 0.03 → 2.08 2.21 0.16", "Hf 2.01 -1.39 -1.60 → 2.08 -1.52 -1.57", "O -4.90 -2.57 0.42 → -4.63 -2.53 0.47", "O -4.84 -0.05 0.42 → -4.62 -0.10 0.46", "O 0.67 1.99 1.91 → 0.73 2.06 1.98", "Si 1.96 -1.37 1.56 → 1.90 -1.28 1.52", "Hf -1.33 -1.34 3.18 → -1.39 -1.30 3.03", "Hf -1.45 2.09 1.62 → -1.38 2.04 1.61", "O 0.73 -1.35 2.61 → 0.70 -1.32 2.59", "Hf -4.71 -1.31 -1.49 → -4.63 -1.30 -1.44", "Hf -1.33 -1.32 -2.91 → -1.38 -1.35 -3.03", "Si 1.93 1.97 -2.93 → 1.90 1.97 -2.93", "O 1.98 -2.50 0.42 → 2.01 -2.47 0.42", "O 0.76 -1.33 -3.44 → 0.73 -1.37 -3.40", "O -2.59 -4.54 -0.38 → -2.58 -4.58 -0.37", "O -2.56 2.05 -0.34 → -2.56 2.06 -0.32"]}, "run_times": ["r²SCAN single point, in the DFT code, 2 runs (97 atoms): 12 to 13 s each on 16 vCPUs (AMD EPYC).", "HSE06 single point, in the DFT code, 2 runs (97 atoms): 58 to 69 s each on 16 vCPUs (AMD EPYC).", "RPA+ single point on r²SCAN's orbitals, in the DFT code, 2 runs (97 atoms): 1,791 to 1,948 s each on 32 vCPUs (AMD EPYC).", "RPA+ single point on HSE06's orbitals, in the DFT code, 2 runs (97 atoms): 2,184 to 2,572 s each on 32 vCPUs (AMD EPYC).", "CCSD(T) within RPA+ single point on HSE06's orbitals, in the DFT code, 2 runs (97 atoms): 5,118 to 5,388 s each on 32 vCPUs (AMD EPYC)."]}